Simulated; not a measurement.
{"formula": "La5Si3O", "space_group": "I4/mcm", "property": "relaxed structure and formation energy", "method": {"name": "r²SCAN", "program": "dft", "known_error": "On alloys and other crystals with few anions or none in our tests, it missed measured formation enthalpies by 0.05 eV per atom and volumes by 1.5% on average. Its competing phases and elements may have used one too. Put on one zero, their energies agreed within 0.13 meV per atom in nine of ten, but about one magnetic run in fifty ended in another state."}, "notes": ["A learned potential took the relaxation's first steps, and DFT finished it. No distortion of lower symmetry was looked for, except any that an order of spins or orbitals brings, so the crystal may be unstable against one.", "The hull is built from a list of measured and predicted phases of these elements, in the same method. Most of those were relaxed by a learned potential and then loosely by DFT, which in a few left the potential's cell as it was.", "The states at the Fermi level are averaged over about 0.1 eV.", "A label such as La1 counts that element's sites, in the structure's order.", "The formation energy is relative to double hcp La, diamond Si and O₂ molecules.", "Our list of phases has no other structure of this formula, so none was compared."], "caution": "Some of these results are doubtful; see the notes after them.", "structure": {"cell": {"a": 8.116, "c": 14.296}, "sites": [["La", "4c", 0, 0, 0], ["La", "16l", 0.1638, 0.6638, 0.1478], ["Si", "4a", 0, 0, 0.25], ["Si", "8h", 0.3824, 0.8824, 0], ["O", "4b", 0, 0.5, 0.25]], "relaxed_in": "r²SCAN", "before_relaxation": {"source": "a calculated one from the Alexandria database", "space_group": "I4/mcm", "cell": {"a": 8.098, "c": 14.258}, "sites": [["La", "4c", 0, 0, 0], ["La", "16l", 0.1642, 0.6642, 0.148], ["Si", "4a", 0, 0, 0.25], ["Si", "8h", 0.3827, 0.8827, 0], ["O", "4b", 0, 0.5, 0.25]]}}, "values": {"formation_energy_eV_per_atom": -1.259, "energy_above_hull_meV_per_atom": 18, "cohesive_energy_eV_per_atom": 5.31, "band_gap_eV": 0.0, "states_at_fermi_level_per_eV_per_atom": 0.68, "unenhanced_sommerfeld_coefficient_mJ_per_K2_per_mol_of_atoms": 1.61, "density_g_per_cm3": 5.61, "volume_Å3_per_atom": 26.16, "magnetic_order": "ferromagnetic", "kind_of_order_is_decided_in_this_method": true, "net_moment_μB_per_formula_unit": 1.03, "dimensions_of_bonding": 3, "is_polar": false, "nearest_neighbours_Å": {"La–O": 2.38, "Si–Si": 2.7, "La–Si": 3.13}, "neighbours": {"La1": "6 Si (4 at 3.25 and 2 at 3.57 Å) and 8 La at 3.70 Å", "La2": "1 O at 2.38 Å, 5 Si (2 at 3.13, 1 at 3.28 and 2 at 3.37 Å) and 6 La at 3.53 to 3.95 Å", "Si1": "10 La (8 at 3.37 and 2 at 3.57 Å)", "Si2": "1 Si at 2.70 Å and 8 La (4 at 3.13, 2 at 3.25 and 2 at 3.28 Å)", "O": "4 La at 2.38 Å [OLa₄ tetrahedron, angles 104 to 112°]"}, "lowest_mixture_of_other_formulas": [{"formula": "La4Si3", "space_group": "I-43d", "share_of_atoms": 0.518, "formation_energy_eV_per_atom": -0.762, "structure_is_by_analogy": true}, {"formula": "La5Si3", "space_group": "I4/mcm", "share_of_atoms": 0.296, "formation_energy_eV_per_atom": -0.676, "structure_is_from": "the Materials Project"}, {"formula": "La2O3", "space_group": "P-3m1", "share_of_atoms": 0.185, "formation_energy_eV_per_atom": -3.683, "structure_is_from": "the Materials Project"}], "energy_above_that_mixture_meV_per_atom": 18}, "notes_on_the_results": {"notes": ["The relaxed crystal is itself among the listed phases, one from Alexandria.", "DFT often gives a metal weak moments that the real one lacks, so this one's may not be real."]}, "run_times": {"relaxation_and_ground_state": ["The learned potential PET-MAD, first guess at the structure, which DFT may not use (18 atoms): 12 s on 4 vCPUs (AMD EPYC).", "r²SCAN single point, 4 runs (18 atoms): from 13 s (75 k-points, light settings) to 40 s (72 k-points, spin-polarised, light settings) on 4 vCPUs (AMD EPYC), summing to 1.8 min.", "r²SCAN single point, 13 runs (spin-polarised): from 12 s (18 atoms, 75 k-points, light settings) to 93 s (72 atoms, 32 k-points, light settings) on 16 vCPUs (AMD EPYC), summing to 8.6 min.", "r²SCAN relaxation, 2 runs (spin-polarised): 35 s (18 atoms, 5×5×5 k-mesh, 6 steps) and 85 s (36 atoms, 48 k-points, 5 steps) on 16 vCPUs (AMD EPYC).", "r²SCAN single point with band energies (18 atoms, 6×6×6 k-mesh, bands at 61 k-points, spin-polarised): 54 s on 16 vCPUs (AMD EPYC).", "Together these used 3.2 vCPU-hours."]}}